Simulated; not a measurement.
{"formula": "Hf2Fe2Al", "space_group": "Immm", "property": "magnetic ground state among collinear orders", "method": {"name": "r²SCAN", "program": "dft", "known_error": "On metals of V to Ni other than oxides and halides in our tests, it told rightly whether a magnet has a net moment or is an antiferromagnet in 82 of 96, made strong magnets' net moments 14% too large on average, and gave moments to 13 of 22 that have no magnetic order. Its competing phases and elements may have used any of our builds. Put on one zero, their energies agreed within 0.13 meV per atom in nine of ten, but about one magnetic run in fifty ended in another state."}, "notes": ["The moments are spins alone, and a site's is that within a sphere whose radius is about 0.4 of its atom's shortest bond.", "The values with spin–orbit coupling rest on a further run, with no atom moved and the spins started along c. All the others leave it out.", "r²SCAN puts the magnetic metals Cr, Fe and Co too low in energy beside many of their compounds, so one that has been made can seem unstable, most of all where that element is among its competing phases.", "Plain r²SCAN's moments in the antiferromagnetic metals that we tested were about right where the measured ones are large, but 1 to 2 μB too high where those are about 2 μB or less. Plain r²SCAN also gives moments, small or large, to many metals that have no magnetic order."], "caution": "Some of these results are doubtful; see the notes after them.", "values": {"magnetic_order": "antiferromagnetic", "kind_of_order_is_decided_in_this_method": true, "net_moment_μB_per_formula_unit": 0.0, "site_moments_μB": {"Hf": [0.34, -0.34, 0.14, -0.14], "Fe": [1.79, -1.79], "Al": [0.03, -0.03, 0.0]}, "with_spin_orbit": {"sizes_of_spin_moments_μB": {"Hf": {"from": 0.14, "to": 0.34}, "Fe": 1.79}}, "without_it_on_the_same_k_points": {"sizes_of_spin_moments_μB": {"Hf": {"from": 0.14, "to": 0.34}, "Fe": 1.8}}, "list_of_orders": [{"order": "the ground state's order (spins opposed in none of the Fe–Fe pairs at 2.23 Å, half at 4.02 Å and 1/4 at 4.40 Å)", "energy_meV_per_magnetic_atom": -21}, {"order": "spins opposed in none of the Fe–Fe pairs at 2.23 Å, half at 4.02 Å and 3/4 at 4.40 Å", "energy_meV_per_magnetic_atom": -12.9}, {"order": "spins opposed in none of the Fe–Fe pairs at 2.23 Å, none at 4.02 Å and half at 4.40 Å", "energy_meV_per_magnetic_atom": -10.0}, {"order": "spins opposed in none of the Fe–Fe pairs at 2.23 Å, none at 4.02 Å and all at 4.40 Å", "energy_meV_per_magnetic_atom": -5.9}, {"order": "parallel spins", "energy_meV_per_magnetic_atom": 0}, {"order": "spins opposed in all of the Fe–Fe pairs at 2.23 Å, none at 4.02 Å and half at 4.40 Å", "energy_meV_per_magnetic_atom": 98}]}, "structure": {"cell": {"a": 4.011, "b": 5.2, "c": 7.784}, "sites": [["Hf", "4i", 0, 0, 0.2979], ["Fe", "4g", 0, 0.2843, 0], ["Al", "2b", 0, 0.5, 0.5]], "relaxed_in": "r²SCAN", "starting_structure": "a calculated one from the Alexandria database"}, "ground_state": {"method": "r²SCAN", "program": "dft", "energy_above_hull_meV_per_atom": 148}, "notes_on_the_results": {"notes": ["By their coarse meshes of k-points, the list's energies can be several meV off.", "Spins are parallel out to 2.96 Å, and opposed in half of the Fe–Fe pairs at 4.01 Å and in 1/4 at 4.39 Å. The spins form (101) layers 3.6 Å apart, two up and two down.", "This is the lowest state found from 20 collinear starts. The list's distances and energies, per Fe, are from rougher runs with fewer k-points, on the structure relaxed from parallel spins. With the two compared states relaxed and with the full k-points, this state lies 24 meV per Fe below parallel spins. The list leaves out further states, from −4.6 up.", "In its magnetic order, a distortion strains the crystal by up to 0.2% and shifts atoms by up to 0.03 Å, which is averaged out in the structure that is given."]}}